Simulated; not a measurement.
{"formula": "Sr2Ir7In12", "space_group": "P-6", "property": "electric field gradients and quadrupole couplings", "method": {"name": "r²SCAN", "program": "dft", "known_error": "These runs use's own PAW data, which differ from the ground state's."}, "notes": ["The gradients are for atoms at rest. Vzz is the tensor's principal value of largest size. A coupling is the size of eQVzz/h, for the isotope's tabulated quadrupole moment Q (Stone, IAEA, INDC(NDS)-0833, 2021). A site's number counts its element's sites in the structure's order.", "Spin–orbit coupling is left out, which can move the gradients at and beside Ir and In. In our tests it moved some heavy elements' by next to nothing, and Bi's in Bi₂Se₃ by over half."], "caution": "Some of these results are doubtful; see the notes after them.", "values": {"sites": {"Sr1": {"Vzz_1e21_V_per_m2": -4.12, "asymmetry": 0.0, "isotope": "87Sr", "quadrupole_coupling_size_MHz": 30.4, "highest_NQR_line_MHz": 5.06}, "Sr2": {"Vzz_1e21_V_per_m2": -3.48, "asymmetry": 0.0, "isotope": "87Sr", "quadrupole_coupling_size_MHz": 25.7, "highest_NQR_line_MHz": 4.28}, "Ir1": {"Vzz_1e21_V_per_m2": 3.36, "asymmetry": 0.0, "Vzz_axis": "along c", "isotope": "191Ir", "quadrupole_coupling_size_MHz": 66.4, "highest_NQR_line_MHz": 33.2}, "Ir2": {"Vzz_1e21_V_per_m2": -10.2, "asymmetry": 0.35, "Vzz_axis": "at right angles to c (towards a neighbouring In)", "isotope": "191Ir", "quadrupole_coupling_size_MHz": 200, "highest_NQR_line_MHz": 102}, "Ir3": {"Vzz_1e21_V_per_m2": -16.2, "asymmetry": 0.41, "Vzz_axis": "at right angles to c (towards a neighbouring In)", "isotope": "191Ir", "quadrupole_coupling_size_MHz": 319, "highest_NQR_line_MHz": 164}, "In1": {"Vzz_1e21_V_per_m2": -5.99, "asymmetry": 0.8, "isotope": "115In", "quadrupole_coupling_size_MHz": 112, "highest_NQR_line_MHz": 17.6}, "In2": {"Vzz_1e21_V_per_m2": -9.09, "asymmetry": 0.93, "isotope": "115In", "quadrupole_coupling_size_MHz": 170, "highest_NQR_line_MHz": 26.2}, "In3": {"Vzz_1e21_V_per_m2": -5.96, "asymmetry": 0.9, "isotope": "115In", "quadrupole_coupling_size_MHz": 111, "highest_NQR_line_MHz": 17.3}, "In4": {"Vzz_1e21_V_per_m2": -6.71, "asymmetry": 0.65, "isotope": "115In", "quadrupole_coupling_size_MHz": 125, "highest_NQR_line_MHz": 20.1}}}, "structure": {"cell": {"a": 10.927, "c": 4.284}, "sites": [["Sr", "1a", 0, 0, 0], ["Sr", "1d", "1/3", "2/3", 0.5], ["Ir", "1e", "2/3", "1/3", 0], ["Ir", "3j", 0.043, 0.448, 0], ["Ir", "3k", 0.2537, 0.2307, 0.5], ["In", "3j", 0.1334, 0.7311, 0], ["In", "3j", 0.3831, 0.1937, 0], ["In", "3k", 0.0326, 0.2758, 0.5], ["In", "3k", 0.5414, 0.4231, 0.5]], "relaxed_in": "r²SCAN", "starting_structure": "a calculated one from the Alexandria database"}, "ground_state": {"method": "r²SCAN", "program": "dft", "energy_above_hull_meV_per_atom": 31, "magnetic_order": "none"}, "notes_on_the_results": {"notes": ["By Löwdin's projections in the DFT code, Ir1's d orbitals hold 8.25 electrons, and dxy + dx²−y² − (dxz + dyz)/2 − dz² is −0.08, with z along the axis of Vzz; Ir2's d orbitals hold 8.27 electrons, and dxy + dx²−y² − (dxz + dyz)/2 − dz² is −0.02, with z along the axis of Vzz; Ir3's d orbitals hold 8.31 electrons, and dxy + dx²−y² − (dxz + dyz)/2 − dz² is +0.07, with z along the axis of Vzz. These counts move charge from anions to cations, so they compare only between sites with like neighbours, and to about 0.03 electron. A positive imbalance makes Vzz more positive, but uneven p orbitals, which aren't counted, often outweigh it.", "The gradient at Ir1, Ir2 and Ir3 is less sure than the known error says.", "At Sr1, Sr2, In1, In2, In3 and In4, a coarser mesh of k-points may change the gradient by up to a quarter, or by 0.04 × 10²¹ V/m² where it is small.", "Where the asymmetry is near 1, Vzz's sign and axis say little."]}, "run_times": {"this_property": ["r²SCAN single point with electric field gradients (21 atoms, 540 k-points): 4.3 min on 4 vCPUs (Intel Xeon).", "r²SCAN single point with electric field gradients on a coarser k-mesh as a check (21 atoms, 300 k-points): 2.8 min on 4 vCPUs (Intel Xeon).", "r²SCAN single point (21 atoms, 300 k-points): 68 s on 16 vCPUs (Intel Xeon).", "Together these used 47 vCPU-minutes."]}}